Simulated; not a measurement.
{"formula": "Cs2MnTe3", "space_group": "Cmcm", "property": "relaxed structure and formation energy", "method": {"name": "r²SCAN+rVV10", "program": "dft"}, "notes": ["A learned potential took the relaxation's first steps, and DFT finished it. No distortion of lower symmetry was looked for, except any that an order of spins or orbitals brings, so the crystal may be unstable against one.", "The values with spin–orbit coupling rest on a further run, with no atom moved and the spins started along c. All the others leave it out.", "The hull is built from a list of measured and predicted phases of these elements, in the same method. Most of those were relaxed by a learned potential and then loosely by DFT, which in a few left the potential's cell as it was.", "In our tests the cohesive energies of 22 transition metals missed by 0.4 eV per atom on average, and a compound carries its elements' errors in proportion.", "The states at the Fermi level are averaged over about 0.1 eV.", "A label such as Te1 counts that element's sites, in the structure's order.", "The formation energy is relative to bcc Cs, antiferromagnetic δ-Mn (lower in r²SCAN+rVV10 than its usual form) and trigonal Te.", "Our list of phases has no other structure of this formula, so none was compared.", "r²SCAN+rVV10 can give a metal moments that are too large, or that the real one lacks, and can choose the wrong order."], "structure": {"cell": {"a": 14.456, "b": 10.745, "c": 6.306}, "sites": [["Cs", "8g", 0.1453, 0.1624, 0.25], ["Mn", "4c", 0, 0.6075, 0.25], ["Te", "4c", 0, 0.8509, 0.25], ["Te", "8e", 0.3627, 0, 0]], "relaxed_in": "r²SCAN+rVV10", "before_relaxation": {"source": "a calculated one from the Alexandria database", "space_group": "Cmcm", "cell": {"a": 14.476, "b": 10.366, "c": 6.785}, "sites": [["Cs", "8g", 0.1454, 0.1605, 0.25], ["Mn", "4c", 0, 0.5798, 0.25], ["Te", "4c", 0, 0.8334, 0.25], ["Te", "8e", 0.3695, 0, 0]]}}, "values": {"formation_energy_eV_per_atom": -0.894, "energy_above_hull_meV_per_atom": 85, "cohesive_energy_eV_per_atom": 2.98, "band_gap_eV": 0.0, "states_at_fermi_level_per_eV_per_atom": 0.5, "unenhanced_sommerfeld_coefficient_mJ_per_K2_per_mol_of_atoms": 1.18, "density_g_per_cm3": 4.77, "volume_Å3_per_atom": 40.81, "magnetic_order": "antiferromagnetic", "kind_of_order_is_decided_in_this_method": true, "net_moment_μB_per_formula_unit": 0.0, "formation_energy_with_spin_orbit_eV_per_atom": -0.893, "band_gap_with_spin_orbit_eV": 0.0, "states_at_fermi_level_with_spin_orbit_per_eV_per_atom": 0.51, "dimensions_of_bonding": 3, "is_polar": false, "nearest_neighbours_Å": {"Mn–Te": 2.62, "Cs–Te": 3.79}, "neighbours": {"Cs": "7 Te at 3.79 to 3.96 Å", "Mn": "5 Te (1 at 2.62 and 4 at 2.79 Å) [distorted MnTe₅ square pyramid]", "Te1": "1 Mn at 2.62 Å and 6 Cs (4 at 3.79 and 2 at 3.95 Å)", "Te2": "2 Mn at 2.79 Å (89° apart), 2 Te at 3.15 Å and 4 Cs (2 at 3.92 and 2 at 3.96 Å)"}, "shortest_distances_of_other_pairs_Å": {"Mn–Mn": 3.91}, "lowest_mixture_of_other_formulas": [{"formula": "Cs2Mn3Te4", "space_group": "Ibam", "share_of_atoms": 0.5, "formation_energy_eV_per_atom": -0.953, "structure_is_from": "the Materials Project"}, {"formula": "Cs2Te3", "space_group": "Cmc2_1", "share_of_atoms": 0.278, "formation_energy_eV_per_atom": -0.924, "structure_is_from": "the Materials Project"}, {"formula": "Cs2Te2", "space_group": "Pbam", "share_of_atoms": 0.222, "formation_energy_eV_per_atom": -1.103, "structure_is_from": "the Materials Project"}], "energy_above_that_mixture_meV_per_atom": 85}, "notes_on_the_results": {"notes": ["Through its 5 Te, Mn shares edges with 2 Mn. That count leaves out Cs.", "The relaxed crystal is itself among the listed phases, one from Alexandria."], "on_the_method": {"known_error": "On compounds with a large volume per atom in our tests, it missed measured formation enthalpies by 0.06 eV per atom and volumes by 1.7% on average. Its competing phases and elements may have used any of our builds. Put on one zero, their energies agreed within 0.13 meV per atom in nine of ten, but about one magnetic run in fifty ended in another state."}}, "run_times": {"relaxation_and_ground_state": ["The learned potential PET-OMat, first guess at the structure, which DFT may not use (12 atoms): 10 s on 4 vCPUs (AMD EPYC).", "r²SCAN+rVV10 single point (12 atoms, 24 k-points, spin-polarised): 31 s on 4 vCPUs (Intel Xeon).", "r²SCAN+rVV10 single point, 19 runs (spin-polarised, light settings): from 13 s (12 atoms, 96 k-points) to 1.8 min (24 atoms, 48 k-points) on 16 vCPUs, summing to 12 min.", "r²SCAN+rVV10 relaxation, 8 runs (spin-polarised): from 36 s (12 atoms, 80 k-points, 6 steps) to 3.3 min (24 atoms, 128 k-points, 5 steps) on 16 vCPUs (Intel Xeon), summing to 12 min.", "r²SCAN+rVV10 single point with band energies (24 atoms, 128 k-points, bands at 91 k-points, spin-polarised): 3.8 min on 16 vCPUs (Intel Xeon).", "r²SCAN+rVV10 single point with density of states (24 atoms, 30 k-points, 240-point k-mesh for the density of states, spin-polarised): 2.6 min on 16 vCPUs (Intel Xeon).", "r²SCAN+rVV10+SOC single point with density of states (24 atoms, 30 k-points, 240-point k-mesh for the density of states): 7.3 min on 16 vCPUs (Intel Xeon).", "Together these used 10 vCPU-hours."]}}